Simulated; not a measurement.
{"series": "Single impacts of F at 25 eV on a monolayer of WS₂, along the normal", "what_changes": "the aim", "about": "These values are gathered from the members' own records, and the series may have further members that aren't given here. A pair of members is compared in the methods that have both. The methods disagree on it if two put it in opposite orders, each by more than any stated margin, and it's otherwise too close to tell if one is within that margin. Signs are counted likewise. A percentage is null where the mean size is within the margin. Agreement between methods doesn't show that they're right.", "quantities": [{"quantity": "the share of its energy that the projectile takes away, in %", "methods_and_checks": ["Each value is from one trajectory of a neutral atom into a slab at rest, by Born–Oppenheimer dynamics in VASP in the functional that is named. It hasn't been checked against measurements. The periodic cells are small, which can change what leaves and the damage. Such cells were tested against much larger ones with Ar, on a learned potential. Where either cell lost an atom off its top, both lost as many in about 70%. The counts of broken bonds differed by 28% of their mean. Bonds are judged by distance."], "members": [{"member": "a point 0.1 Å from the highest W atom", "note": "In r²SCAN: The F is reflected, and keeps 10.75 eV (43.0% of its energy). Nothing else leaves within 702 fs. No bond is left broken or new. Its own record lists a doubt.", "r²SCAN": 43.0}, {"member": "point 1 of an evenly scattered sequence", "note": "In r²SCAN: The F is reflected, and keeps 2.89 eV (11.5% of its energy). Knocked off the top: S. Once relaxed, atoms of the slab that have moved by over 1 Å: 1 S (it began 3.1 Å beneath the host's top), of which 1 took a like atom's place. The furthest move is 3.23 Å. Bonds between its remaining atoms that are broken: none. New ones: none.", "r²SCAN": 11.5}]}, {"quantity": "the projectile's greatest depth beneath the host's highest atom, in Å", "methods_and_checks": ["Each value is from one trajectory of a neutral atom into a slab at rest, by Born–Oppenheimer dynamics in VASP in the functional that is named. It hasn't been checked against measurements."], "members": [{"member": "a point 0.1 Å from the highest W atom", "note": "Its own record lists a doubt.", "r²SCAN": 0.29}, {"member": "point 1 of an evenly scattered sequence", "r²SCAN": -0.72}]}, {"quantity": "the greatest kinetic energy of any of the slab's atoms, in eV", "methods_and_checks": ["Each value is from one trajectory of a neutral atom into a slab at rest, by Born–Oppenheimer dynamics in VASP in the functional that is named. It hasn't been checked against measurements."], "members": [{"member": "a point 0.1 Å from the highest W atom", "note": "Its own record lists a doubt.", "r²SCAN": 5.58}, {"member": "point 1 of an evenly scattered sequence", "r²SCAN": 15.59}]}, {"quantity": "the potential energy at the step with the greatest force on the projectile, in eV", "methods_and_checks": ["Single points in VASP on structures from one r²SCAN trajectory for each member, counted from the slab at rest and the projectile far away. All the methods share those structures, and what an impact leaves is partly chance, so their agreement doesn't make a jump between members a trend. No such energy has been checked against a measurement."], "members": [{"member": "a point 0.1 Å from the highest W atom", "note": "Its own record lists a doubt.", "r²SCAN": 20.88, "r²SCAN+rVV10": 20.77, "PBEsol": 19.74, "RPBE": 21.52}, {"member": "point 1 of an evenly scattered sequence", "r²SCAN": 12.16, "r²SCAN+rVV10": 12.07, "PBEsol": 11.66, "RPBE": 12.94}], "agreement": {"margin": 0.2, "all methods": {"on_each_member's_sign": {"agree": 2, "disagree": 0}, "on_each_pair's_order": {"agree": 1, "disagree": 0}}, "r²SCAN+rVV10 against r²SCAN": {"on_each_member's_sign": {"agree": 2, "disagree": 0}, "on_each_pair's_order": {"agree": 1, "disagree": 0}, "mean_difference": -0.1, "mean_absolute_difference_as_percent_of_the_mean_size": 0.6, "mean_absolute_difference_in_changes_between_members_as_percent_of_their_mean_size": 0.2}, "PBEsol against r²SCAN": {"on_each_member's_sign": {"agree": 2, "disagree": 0}, "on_each_pair's_order": {"agree": 1, "disagree": 0}, "mean_difference": -0.82, "mean_absolute_difference_as_percent_of_the_mean_size": 5.0, "mean_absolute_difference_in_changes_between_members_as_percent_of_their_mean_size": 7.3}, "RPBE against r²SCAN": {"on_each_member's_sign": {"agree": 2, "disagree": 0}, "on_each_pair's_order": {"agree": 1, "disagree": 0}, "mean_difference": 0.71, "mean_absolute_difference_as_percent_of_the_mean_size": 4.3, "mean_absolute_difference_in_changes_between_members_as_percent_of_their_mean_size": 1.6}}}]}